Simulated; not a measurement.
{"formula": "Ca3Si2O7", "space_group": "P2_1/c", "property": "vacancy", "of": {"defect": "Ca vacancy", "site": ["Ca", "4e", 0.2896, 0.5587, 0.0089], "charge": 0}, "method": {"name": "r²SCAN supercell, relaxed in a fixed cell", "program": "dft", "known_error": "In 25 pure metals the vacancy's energy was 0.3 eV from the measured one on average and up to 1.1 eV off, and five vacancies other than O's in compounds with a gap were 0.2 to 1.1 eV too low; no alloy or metallic compound was checked, and of magnetic compounds only two oxides, whose O vacancies were 0.3 and 0.9 eV too high."}, "notes": ["It is in a supercell of 96 atoms that repeats every 10.6 Å.", "In the compound the chemical potential of Ca is at most its element's, and wherever it is lower, the vacancy costs less by as much.", "Only the neutral defect was calculated, though in a crystal with a gap a charged one may cost less.", "An element's sites are numbered in the order in which the structure lists them.", "The remaining notes are on the crystal's structure and ground state.", "The gap in r²SCAN is typically 20 to 30% too narrow, by our tests."], "caution": "Some of these results are doubtful; see the notes after them.", "structure": {"cell": {"a": 7.858, "b": 8.89, "c": 10.559, "beta": 119.5}, "sites": [["Ca", "4e", 0.2094, 0.0751, 0.1684], ["Ca", "4e", 0.2849, 0.093, 0.8412], ["Ca", "4e", 0.2896, 0.5587, 0.0089], ["Si", "4e", 0.016, 0.2155, 0.4102], ["Si", "4e", 0.4325, 0.734, 0.296], ["O", "4e", 0.0266, 0.1036, 0.9015], ["O", "4e", 0.0671, 0.1629, 0.5729], ["O", "4e", 0.1567, 0.1415, 0.3568], ["O", "4e", 0.21, 0.6543, 0.2029], ["O", "4e", 0.4214, 0.602, 0.8571], ["O", "4e", 0.451, 0.1021, 0.089], ["O", "4e", 0.4924, 0.2392, 0.3217]], "relaxed_in": "r²SCAN", "starting_structure": "a measured one from the Crystallography Open Database"}, "values": {"formation_energy_with_its_atom_put_in_its_element_eV": 10.35, "the_same_with_no_atom_moved_eV": 11.29, "element_as": "fcc Ca (space group Fm-3m)", "change_of_net_moment_muB": null}, "ground_state": {"method": "r²SCAN", "program": "dft", "energy_above_hull_meV_per_atom": 5, "magnetic_order": "none"}, "notes_on_the_results": {"notes": ["Of the sites that DFT relaxed, the cheapest is Ca3.", "Relaxing moves the nearest atoms: 6 O by between 0.15 Å inwards and 0.39 Å outwards. The only distance that shortens by 0.4 Å or more, to under 3.6 Å, is O–O, from 3.75 to 3.34 Å.", "It has a net moment of 0.34 μB. This cell's electrons don't divide between the spins in whole numbers, as a lone defect's would, so its moment is unsure. Some of its spins oppose each other, with up to 0.4 μB on one atom. The crystal's gap in r²SCAN is 5.09 eV, and the vacancy leaves 2.0 empty states about 0.1 eV above the valence band.", "Many real oxides, nitrides and halides trap a hole on one or two anions beside a cation's vacancy, and a functional without exact exchange tends to spread it. So such a vacancy's empty levels may lie much deeper in the gap, and nothing here shows that it is a shallow acceptor.", "One Ca lies 7.6 Å away, about as far as the supercell reaches, yet its bond to one O, which is 5.4 Å from the defect, goes from 2.66 to 2.54 Å. So the distortion may be that of the defect and its copies together, and a lone one's may differ. A learned potential (PET-OMat) gave DFT its first guesses, and found no other low minimum by pushing the atoms around this vacancy. From the undistorted crystal, DFT reached the same energy. Eight further starting structures for DFT, on two of the sites, had a new bond between two of the vacancy's anions. Those gave no clearly lower form. Also relaxed: Ca1 from its first guess, 0.84 eV higher (its largest move is O's 0.27 Å); Ca1 from a starting structure with bonded anions, 1.00 eV higher (its largest move is O's 1.34 Å and its shortest new contact is O–O at 1.48 Å); Ca3 from a starting structure with bonded anions, 1.84 eV higher (its largest move is O's 1.03 Å, its shortest new contact is O–O at 1.58 Å and its highest filled level lies about 0.4 eV above the valence band); Ca1 from a starting structure with bonded anions, 2.21 eV higher. A further site was relaxed only with that potential, which puts Ca2 higher, though it can misrank them."]}, "run_times": {"this_property": ["The learned potential PET-OMat, relaxations of a supercell with a vacancy (95 atoms, 3 defect positions): 4.9 min on 16 vCPUs (AMD EPYC).", "r²SCAN relaxation in a fixed cell, 20 runs (9 k-points): from 59 s (95 atoms, 6 steps) to 4.8 min (95 atoms, spin-polarised, 10 steps) on 16 vCPUs (AMD EPYC), summing to 43 min.", "r²SCAN single point, 43 runs: from 11 s (48 atoms, 18 k-points) to 2.8 min (95 atoms, 12 k-points, spin-polarised) on 16 vCPUs, summing to 63 min.", "Together these used 30 vCPU-hours.", "Its runs, timed or not, include those on the perfect crystal, but not any shared ones behind its element's energy."]}}